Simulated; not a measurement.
{"formula": "Y3RuAu2", "space_group": "P4/mmm", "property": "relaxed structure and formation energy", "method": {"name": "r²SCAN", "program": "our DFT code", "known_error": "On alloys and other crystals with few anions or none in our tests, it missed measured formation enthalpies by 0.05 eV per atom and volumes by 1.5% on average. Its competing phases and elements may have used any of our builds. Put on one zero, their energies agreed within 0.13 meV per atom in nine of ten, but about one magnetic run in fifty ended in another state."}, "notes": ["A learned potential took the relaxation's first steps, and DFT finished it. No distortion of lower symmetry was looked for, except any that an order of spins or orbitals brings, so the crystal may be unstable against one.", "The values with spin–orbit coupling rest on a further run, with no atom moved. All the others leave it out. In our tests on six compounds, our DFT code and VASP differed by 0.01 eV per atom on average in the coupling's effect on the formation energy.", "The hull is built from a list of measured and predicted phases of these elements, in the same method. Most of those were relaxed by a learned potential and then loosely by DFT, which in a few left the potential's cell as it was.", "In our tests the cohesive energies of 22 transition metals missed by 0.4 eV per atom on average, and a compound carries its elements' errors in proportion.", "The states at the Fermi level are averaged over about 0.1 eV.", "A label such as Y1 counts that element's sites, in the structure's order.", "The formation energy is relative to hcp Y (ferromagnetic in r²SCAN, unlike the real metal; the moments lower that metal by about 40 meV per Y atom), hcp Ru and fcc Au.", "Our list of phases has no other structure of this formula, so none was compared."], "values": {"formation_energy_eV_per_atom": -0.747, "energy_above_hull_meV_per_atom": 19, "cohesive_energy_eV_per_atom": 5.0, "band_gap_eV": 0.0, "states_at_fermi_level_per_eV_per_atom": 0.56, "unenhanced_sommerfeld_coefficient_mJ_per_K2_per_mol_of_atoms": 1.33, "density_g_per_cm3": 9.65, "volume_Å3_per_atom": 21.85, "magnetic_order": "none", "formation_energy_with_spin_orbit_eV_per_atom": -0.763, "band_gap_with_spin_orbit_eV": 0.0, "states_at_fermi_level_with_spin_orbit_per_eV_per_atom": 0.57, "dimensions_of_bonding": 3, "is_polar": false, "nearest_neighbours_Å": {"Y–Ru": 2.97, "Y–Au": 3.09}, "neighbours": {"Y1": "8 Au at 3.09 Å and 4 Y at 3.49 Å", "Y2": "4 Ru at 2.97 Å, 4 Au at 3.10 Å and 5 Y (1 at 3.30 and 4 at 3.49 Å)", "Ru": "8 Y at 2.97 Å, 4 Ru at 3.49 Å and 2 Au at 3.52 Å", "Au": "8 Y (4 at 3.09 and 4 at 3.10 Å), 4 Au at 3.49 Å and 1 Ru at 3.52 Å"}, "lowest_mixture_of_other_formulas": [{"formula": "Y2RuAu", "space_group": "P4/mmm", "share_of_atoms": 0.667, "formation_energy_eV_per_atom": -0.671, "structure_is_from": "Alexandria"}, {"formula": "YAu", "space_group": "Cmcm", "share_of_atoms": 0.333, "formation_energy_eV_per_atom": -0.957, "structure_is_from": "the Materials Project"}], "energy_above_that_mixture_meV_per_atom": 19}, "structure": {"cell": {"a": 3.492, "c": 10.752}, "sites": [["Y", "1a", 0, 0, 0], ["Y", "2g", 0, 0, 0.3466], ["Ru", "1d", 0.5, 0.5, 0.5], ["Au", "2h", 0.5, 0.5, 0.1722]], "relaxed_in": "r²SCAN", "before_relaxation": {"source": "a calculated one from the Alexandria database", "space_group": "P4/mmm", "cell": {"a": 3.518, "c": 10.775}, "sites": [["Y", "1a", 0, 0, 0], ["Y", "2g", 0, 0, 0.3455], ["Ru", "1d", 0.5, 0.5, 0.5], ["Au", "2h", 0.5, 0.5, 0.1712]]}}, "notes_on_the_results": {"notes": ["No lower state came from starting with parallel spins."]}, "run_times": {"relaxation_and_ground_state": ["The learned potential PET-MAD, first guess at the structure, which DFT may not use (6 atoms): 9 s on 4 vCPUs (AMD EPYC).", "Our DFT code, r²SCAN single point, 5 runs (6 atoms): from 9 s (256 k-points, light settings) to 16 s (726 k-points) on 4 vCPUs (AMD EPYC), summing to 67 s.", "Our DFT code, r²SCAN relaxation (6 atoms, 288 k-points, 4 steps): 18 s on 4 vCPUs (AMD EPYC).", "Our DFT code, r²SCAN single point with band energies (6 atoms, 324 k-points, bands at 175 k-points): 15 s on 4 vCPUs (AMD EPYC).", "Our DFT code, r²SCAN single point with density of states (6 atoms, 144 k-points, 1,152-point k-mesh for the density of states): 15 s on 4 vCPUs (AMD EPYC).", "Our DFT code, r²SCAN+SOC single point with density of states (6 atoms, 144 k-points, 1,152-point k-mesh for the density of states): 15 s on 16 vCPUs (AMD EPYC).", "Together these used 12 vCPU-minutes."]}}